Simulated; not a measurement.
{"formula": "ScRuPtAl", "space_group": "Pmmm", "property": "plasma frequency and Fermi velocity", "method": {"name": "r²SCAN", "program": "The DFT code and BoltzTraP2 26.3.1", "known_error": "In our tests on 28 metals, its plasma frequencies missed the measured ones by 13% in the median and were mostly too high, most of all in the magnets Fe and FeSn, at 1.7 and 2.6 times the measured."}, "notes": ["BoltzTraP2 interpolated the bands from 1344 irreducible k-points. The sums over the Fermi surface are at 300 K, without spin–orbit coupling. The plasma frequency is Drude's, unscreened. All electrons are taken to have one mean free path λ, which isn't calculated. Correlations that make electrons heavier are left out."], "values": {"plasma_frequency_eV": 3.24, "rms_fermi_velocity_1e5_m_per_s": 5.83, "resistivity_times_mean_free_path_1e-16_ohm_m2": 29.7, "lowest_plasma_frequency_eV": 2.82, "highest_plasma_frequency_eV": 3.67, "resistivity_times_mean_free_path_along_best_axis_1e-16_ohm_m2": 25.8, "resistivity_times_mean_free_path_along_worst_axis_1e-16_ohm_m2": 36.6}, "structure": {"cell": {"a": 3.264, "b": 4.271, "c": 4.349}, "sites": [["Sc", "1a", 0, 0, 0], ["Ru", "1f", 0.5, 0.5, 0], ["Pt", "1d", 0.5, 0, 0.5], ["Al", "1g", 0, 0.5, 0.5]], "relaxed_in": "r²SCAN", "starting_structure": "a calculated one from the Alexandria database"}, "ground_state": {"method": "r²SCAN", "program": "dft", "energy_above_hull_meV_per_atom": 17, "magnetic_order": "none"}, "notes_on_the_results": {"notes": ["The plasma frequency is 3.67 eV along a, 3.18 along b and 2.82 along c, with a root mean square of 3.24. On their own k-mesh, these sums have 0.18 states per eV and atom at the Fermi level.", "The resistivity times λ is 25.8 × 10⁻¹⁶ Ω m² along a, 28.6 along b and 36.6 along c, with a harmonic mean of 29.7."]}, "run_times": {"this_property": ["r²SCAN single point with band energies, 4 runs (4 atoms, 756 k-points): from 9 s to 16 s (both of those: bands at 320 k-points) on 4 vCPUs (AMD EPYC), summing to 49 s.", "r²SCAN single point with band energies (4 atoms, 756 k-points, bands at 1,344 k-points): 8 s on 16 vCPUs (AMD EPYC).", "BoltzTraP2, band interpolation and Boltzmann transport, 3 runs (4 atoms, 4 bands): from 8 s (205 irreducible k-points) to 12 s (1,344 irreducible k-points) on 4 vCPUs (AMD EPYC), summing to 28 s.", "Together these used 7.3 vCPU-minutes."]}}